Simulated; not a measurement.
{"formula": "Sr2GeN2", "space_group": "P4_2/mbc", "property": "relaxed structure and formation energy", "method": {"name": "r²SCAN", "program": "dft", "known_error": "On compounds other than oxides and halides in our tests, it missed measured formation enthalpies by 0.06 eV per atom and volumes by 1.6% on average. Its competing phases and elements may have used any of our builds. Put on one zero, their energies agreed within 0.13 meV per atom in nine of ten, but about one magnetic run in fifty ended in another state."}, "notes": ["A learned potential took the relaxation's first steps, and DFT finished it. No distortion of lower symmetry was looked for, except any that an order of spins or orbitals brings, so the crystal may be unstable against one.", "The hull is built from a list of measured and predicted phases of these elements, in the same method. Most of those were relaxed by a learned potential and then loosely by DFT, which in a few left the potential's cell as it was.", "A label such as Sr1 counts that element's sites, in the structure's order.", "The formation energy is relative to fcc Sr (ferromagnetic in r²SCAN, unlike the real metal; the moments lower that metal by about 8 meV per Sr atom), diamond Ge and N₂ molecules."], "caution": "Some of these results are doubtful; see the notes after them.", "structure": {"cell": {"a": 11.768, "c": 5.387}, "sites": [["Sr", "8h", 0.0222, 0.3483, 0], ["Sr", "8h", 0.133, 0.919, 0], ["Ge", "8h", 0.2441, 0.6508, 0], ["N", "8h", 0.0989, 0.1337, 0], ["N", "8h", 0.1656, 0.5119, 0]], "relaxed_in": "r²SCAN", "before_relaxation": {"source": "a measured one from the Crystallography Open Database", "space_group": "P4_2/mbc", "cell": {"a": 11.773, "c": 5.409}, "sites": [["Sr", "8h", 0.0224, 0.3482, 0], ["Sr", "8h", 0.1329, 0.919, 0], ["Ge", "8h", 0.2441, 0.6514, 0], ["N", "8h", 0.0996, 0.134, 0], ["N", "8h", 0.1647, 0.5131, 0]]}}, "values": {"formation_energy_eV_per_atom": -0.819, "energy_above_hull_meV_per_atom": 0, "cohesive_energy_eV_per_atom": 4.23, "band_gap_eV": 0.0, "states_at_fermi_level_per_eV_per_atom": 0.03, "unenhanced_sommerfeld_coefficient_mJ_per_K2_per_mol_of_atoms": 0.07, "density_g_per_cm3": 4.91, "volume_Å3_per_atom": 18.65, "magnetic_order": "none", "dimensions_of_bonding": 3, "is_polar": false, "nearest_neighbours_Å": {"Ge–N": 1.86, "Sr–N": 2.56}, "neighbours": {"Sr1": "5 N at 2.56 to 2.75 Å [SrN₅ square pyramid]", "Sr2": "5 N at 2.56 to 2.80 Å [distorted SrN₅ square pyramid]", "Ge": "2 N at 1.86 and 1.88 Å (113° apart)", "N1": "1 Ge at 1.86 Å and 5 Sr at 2.56 to 2.80 Å", "N2": "1 Ge at 1.88 Å and 5 Sr at 2.56 to 2.75 Å"}, "shortest_distances_of_other_pairs_Å": {"Sr–Ge": 3.09, "Ge–Ge": 3.11, "Sr–Sr": 3.45}, "lowest_mixture_of_other_formulas": [{"formula": "Sr5Ge2N6", "space_group": "C2/c", "share_of_atoms": 0.65, "formation_energy_eV_per_atom": -0.806, "structure_is_from": "the Materials Project"}, {"formula": "Sr3Ge2N2", "space_group": "P2_1/m", "share_of_atoms": 0.35, "formation_energy_eV_per_atom": -0.81, "structure_is_from": "the Materials Project"}], "energy_above_that_mixture_meV_per_atom": -12}, "measured": ["Measured at an unlisted temperature: a = 11.773 Å and c = 5.409 Å (Clarke et al., Inorganic Chemistry, 1996; COD 1005028). The relaxed volume is 0.5% smaller. In the measured cell, the relaxed fractional coordinates put every atom within 0.02 Å of its measured place.", "Measured: volume 18.74 Å³/atom (diffraction)."], "notes_on_the_results": {"notes": ["The states at the Fermi level are averaged over about 0.1 eV. Its bands overlap so little that this average may be what gives it most of them, so they and the Sommerfeld coefficient are only rough.", "Through its 5 N, each Sr shares edges with 7 Sr, and corners with 6 Sr (Sr–N–Sr 83 to 171°). That count leaves out Ge.", "Another structure of this formula, one from the Materials Project in space group Cmce, lies 7 meV per atom above the crystal.", "The relaxed crystal is itself among the listed phases, one from the Materials Project, and the Materials Project or the COD lists a sample in its space group.", "No moments survive from a start with parallel spins.", "Any gap is under 0.05 eV, as the valence and conduction bands touch or nearly do.", "Its bands, in r²SCAN, touch or overlap only slightly, and that functional can close a real gap."]}, "run_times": {"relaxation_and_ground_state": ["The learned potential PET-MAD, first guess at the structure, which DFT may not use (40 atoms): 18 s on 4 vCPUs (AMD EPYC).", "r²SCAN single point (40 atoms, 12 k-points, spin-polarised): 64 s on 4 vCPUs (AMD EPYC).", "r²SCAN single point, 3 runs (40 atoms): from 11 s (63 k-points, light settings) to 31 s (126 k-points) on 16 vCPUs (AMD EPYC), summing to 66 s.", "r²SCAN relaxation (40 atoms, 72 k-points, 5 steps): 32 s on 16 vCPUs (AMD EPYC).", "r²SCAN single point with band energies, 3 runs (40 atoms, 72 k-points): from 22 s (bands at 10 k-points) to 1.7 min (bands at 138 k-points) on 16 vCPUs (AMD EPYC), summing to 2.8 min.", "Together these used 77 vCPU-minutes."]}}